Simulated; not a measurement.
{"title": "A matched pair for the selective deposition of HfO₂: HfCp₂Me₂, with EtOH as the inhibitor, on Cu(111) and on SiO₂", "precursor": "HfCp₂Me₂ [bis(cyclopentadienyl)dimethylhafnium]", "inhibitor": "EtOH [ethanol]", "co-reactant": "H₂O [water]", "series": ["Selective deposition: each precursor, after EtOH [ethanol], on two surfaces. The first is bare Cu(111), and the second is amorphous SiO₂ with 4.1 OH per nm²", "Selective deposition: HfCp₂Me₂ [bis(cyclopentadienyl)dimethylhafnium], after each inhibitor, on two surfaces. The first is bare Cu(111), and the second is amorphous SiO₂ with 4.1 OH per nm²"], "method": "Plane-wave PAW DFT, on periodic slabs. Learned potentials quenched any glass and proposed the poses and paths, and r²SCAN+rVV10 refined the lowest, so it gives the structures, bond lengths and charges. The other functionals' energies are single points on those structures, with hybrids only where the slab has a gap. A lower pose or path may exist, and only a few sorts of first reaction were searched. On a layer those were up to three sorts at what is left of the surface, and one attack on the inhibitor.", "known_errors": "Such calculations failed our test of whether they predict a measured selectivity. A kinetic rule, which we fixed beforehand, turned their energies into a call of growth on one surface, on the other, or with no selectivity. It was right for 22 of 50 published cases (44%), where always saying “no selectivity” is right for 25. Of the 25 selective cases it got 6 and had 3 backwards, and it called 9 of the other 25 selective. Where all the functionals agreed it was right for 19 of 38. On 24 further cases it got 11, as does that same guess. This tests the slabs, the energies and that rule together, and says nothing of any one energy's accuracy. The simpler comparisons of rates that are given here weren't tested themselves, and neither they nor the methods' agreement should be read as a forecast of whether or where a film grows. Each surface is one small, ideal patch, which is taken to stay as it is. A rate is that of the most reactive site that was found, however scarce, so a face with few such sites can seem as reactive as one with many. Steps, grain boundaries, dirt, later reactions, the precursor's decomposition in the gas and the growth of nuclei are left out, so a ratio of first steps' rates isn't a film's selectivity. This method's transition states missed our check against measurements: r²SCAN+rVV10 put 18 of 19, mostly of small molecules on silicon and metals, lower against the gas than experiments do, and was off by 0.38 eV on average (76% of their mean size, or 3.7 decades in a rate at 250 °C), and rev-vdW-DF2 by 0.30 eV (59%). A second check judged r²SCAN+rVV10's mean errors by pass marks that we fixed beforehand. Its measurements are mostly of small molecules, and its desorptions mostly of weakly bound ones, near 200 K. The 55 free-energy barriers to desorption from metals were 22% off, mostly too high, which passes, but is no better than guessing one value for all (rev-vdW-DF2 was 30% off, mostly too low, and misses). Without Au and Ag r²SCAN+rVV10's error is 32%, which would miss. The 31 on bare oxides and graphite were 18% off, which passes (rev-vdW-DF2 was 29% off, and misses). The 20 prefactors of desorption were 1.5 decades off, mostly too high, which only just passes, but is no better than guessing one value for all. The 16 free-energy barriers to a first reaction on metals were 26% off, mostly too low, which misses (rev-vdW-DF2 was 26% off, mostly too low, and misses). The 14 free-energy barriers to a layer's decomposition on metals were 51% off, mostly too high, which misses, and is no better than guessing one value for all (rev-vdW-DF2 was 50% off, and misses). The worst was four times too high, in a perfect layer that left its fragments no free site, and 3 more layers gave no value. The 10 chances that a precursor reacts at a collision were 4.2 decades off, too high in 8, which misses, and is no better than guessing one value for all (rev-vdW-DF2 was 4.0 decades off, too high in 8, and misses). About half of those references are our estimates from the dose that saturates a face, whereas the calculation is for its best site. The 12 chances that H₂ or CH₄ reacts at a collision with a metal were 1.6 decades off, too high in 12, which passes (rev-vdW-DF2 was 1.0 decades off, too high in 10, and passes). The 43 full layers' densities were 27% off, which misses. On metals the outcome was right for 42 of 43 molecules that react on heating, and 18 of 27 that leave whole, which misses. Another 5 of its slowest cases hadn't ended. No rate was checked for a precursor of Mo, Ru or Hf, on a native oxide, or for any precursor on a layer. The SiO₂ slab isn't in its lowest form. The values here count from the slab as it was prepared, unless they say otherwise.", "definitions": "Energies are electronic ones, in eV, with no zero-point term. A binding energy, a top and a reaction energy count from the surface and the molecule apart, and are negative where they lie lower. A reaction's top is its highest saddle, or what stands in for one, and its products may lie higher still. Its barrier is that top above the whole molecule's bound state, as it's given. No barrier was searched between that state and the gas or a path's start, so the desorption barrier is taken as the binding's size. A reaction's values are those of the site where its path was followed, and its product may lie lower at another. A table of the fastest reaction's rates takes each method's own fastest at each temperature. But on a layer each reaction's way in from the gas was followed too, and gives the top where it's the harder step. A layer's loss counts from the intact layer, with any co-reactant apart. It's that of one of the better-held molecules, so a weaker one may go sooner, and the last ones later. A method that has no value for it is given r²SCAN+rVV10's in the fates. Those and the uptakes are a freshly dosed layer's, before any co-reactant. A star marks what is bound to the surface, and ·H a molecule or ligand that has taken up a hydrogen.", "rates": {"about": "Rates are by transition-state theory, from each named method's energies on r²SCAN+rVV10's structures, with a value for each temperature. The spread is the range of the methods' logarithms. rev-vdW-DF2 and optB88-vdW are close kin, so their agreement shows little. Gases are ideal, with their translation, rigid rotation, symmetry number and spin. Calculated vibrations are r²SCAN+rVV10's harmonic ones, of the whole molecule and of the surface's light atoms that it engages. A small imaginary one counts as real, and any under 50 cm⁻¹ is raised to that. Estimated vibrations come from a rule of ours, which turns a gas's rigid motions into soft vibrations and is fitted to calculated ones, so their prefactors are only typical ones. On 919 calculated states, most of them outside that fit, it misses the free energy's thermal part by 12% on average (about 13-fold in a rate at 280 °C), and by far more with bulky ligands, so it's shifted to match a like calculated state where there is one. For a bulky precursor that is bonded or reacting on an insulator's layer, that shift instead comes from fits of ours to how tightly its structure is held, made on about 4,000 calculated states. With each face left out in turn, they miss those states' thermal part by 5% on average (about threefold in a rate at 250 °C). They're less sure in the most crowded states, and at a top that is no saddle. On a conductor's layer the same fits are used, and are less sure, since they were made on insulators. They're corrected there by half of their mean miss on the clean face, for that precursor or else for others. Every site is taken to cover 0.2 nm², to match the calculated one, to ignore its neighbours and to trap each molecule that strikes it while it's empty. Desorption follows from that by detailed balance. “At once” marks a constant over kT/h, about 10¹³ s⁻¹, where this theory fails and no spread is given. A reaction's rate is how fast an unreacted site is converted for good, if that were its only reaction. A product can fall back until its by-product leaves, or until a further step uses it up, which is assumed to take a second. Only the time that a site spends unreacted is counted, so a rate can exceed that step's. A layer's group that leaves as a molecule counts as lost only once it's in the gas. An H atom that splits off an arriving molecule on a metal is assumed not to return. The rate includes the wait for a molecule, so it can't exceed the collisions, and methods that all reach that limit may still differ on the barrier. Tunnelling, other conformers and a weakly bound molecule's free gliding are left out, so the spread isn't the whole error. These are single steps on an ideal face, and not rates of growth.", "celsius": [150, 250, 350], "pressures_Pa": {"precursor": 10, "inhibitor": 100, "co-reactant": 100}}, "surfaces": {"Cu(111)": {"is": "bare Cu(111)", "work_function_eV": {"r²SCAN+rVV10": 4.93}}, "SiO₂": {"is": "amorphous SiO₂ with 4.1 OH per nm²", "note": "This is one patch of 1.5 nm² of one glass, whose sites differ from each other and from other patches'. It has strained small rings, and hollows about 5 Å deep.", "slab's_band_edges_from_the_vacuum_eV": {"r²SCAN+rVV10": {"highest_filled": -8.15, "lowest_empty": -1.93}, "HSE06-D3(BJ)": {"highest_filled": -9.09, "lowest_empty": -1.75}}}}, "precursor_on_the_clean_surfaces": {"Cu(111)": {"cell": "0.88 nm², 64 atoms before the gas, 4×4 k-points and 510 eV", "whole_molecule": {"held_by": "no bond or hydrogen bond, going by distances", "shortest_distances_Å": {"its H to the face's Cu": 1.99}, "bader_charge_of_the_bound_molecule_e": 0.03, "binding_energy_eV": {"r²SCAN+rVV10": -0.93, "rev-vdW-DF2": -0.69, "optB88-vdW": -0.87, "spread": "0.24 eV (26%)"}, "vibrations": "calculated", "desorption": {"log10_prefactor_per_second_at_250_C": 17.3, "log10_rate_constant_per_second": {"r²SCAN+rVV10": [7.1, 9.0, 10.4], "rev-vdW-DF2": [9.9, 11.3, 12.3], "optB88-vdW": [7.8, 9.7, 10.9], "spread": [2.8, 2.3, 1.9]}}}, "fastest_reaction_by_r²SCAN+rVV10_at_250_C": {"equation": "HfCp₂Me₂ → C₁₂H₁₅Hf* + H*, by C–H scission", "doubts": ["Some of these results are doubtful; see the notes after them."], "sort": "scission of one of its C–H bonds", "lengths_at_its_top_Å": {"C–H, parting": 1.7}, "bader_charge_of_the_gas's_atoms_at_its_end_e": -0.74, "barrier_eV": {"r²SCAN+rVV10": 1.18, "rev-vdW-DF2": 1.3, "optB88-vdW": 1.38, "spread": "0.20 eV (17%)"}, "top_eV": {"r²SCAN+rVV10": 0.25, "rev-vdW-DF2": 0.61, "optB88-vdW": 0.52, "spread": "0.36 eV (144%)"}, "reaction_energy_eV": {"r²SCAN+rVV10": -0.82, "rev-vdW-DF2": -0.26, "optB88-vdW": -0.34, "spread": "0.56 eV (68%)"}, "vibrations": "calculated", "log10_prefactor_per_second_at_250_C": 12.9, "notes_on_the_results": {"doubts": ["By r²SCAN+rVV10 at 250 °C its H could return within a second, so its rate holds only if that H is carried off.", "Its reaction energy is that of a lower form of the product, to which no way was calculated."]}}, "log10_rate_of_the_fastest_reaction_per_site_per_second": {"r²SCAN+rVV10": [-2.2, -1.9, -1.6], "rev-vdW-DF2": [-6.4, -5.3, -4.5], "optB88-vdW": [-5.3, -4.4, -3.8], "spread": [4.2, 3.4, 2.9]}, "other_reactions": [{"equation": "HfCp₂Me₂ → HfC₁₁H₁₃* + CH₃*", "doubts": ["Some of these results are doubtful; see the notes after them."], "r²SCAN+rVV10": {"reaction_energy_eV": -0.92}, "notes_on_the_results": {"doubts": ["Its top is a constrained structure, and no saddle.", "At 250 °C its product mostly falls back.", "On its path the molecule comes near its periodic image, so the values include that contact."]}}, {"equation": "HfCp₂Me₂ → Hf(C₅H₅)₂Me* + Me*", "doubts": ["Its top is the highest structure on the lowest way through all that DFT's search calculated, and may be no true saddle.", "Some of these results are doubtful; see the notes after them."], "r²SCAN+rVV10": {"top_eV": -0.36, "reaction_energy_eV": -0.95}, "notes_on_the_results": {"doubts": ["At 250 °C its product mostly falls back.", "Its top has no imaginary vibration among the atoms that were moved, so it's very flat, or needs more of the face to move."]}}, {"equation": "HfCp₂Me₂ → Hf(C₅H₅)Me₂* + C₅H₅*", "doubts": ["Some of these results are doubtful; see the notes after them."], "r²SCAN+rVV10": {"top_eV": 0.23, "reaction_energy_eV": -0.96}, "notes_on_the_results": {"doubts": ["At 250 °C its product mostly falls back.", "On its path the molecule comes near its periodic image, so the values include that contact."]}}]}, "SiO₂": {"cell": "1.45 nm², 101 atoms before the gas, 1×1 k-points and 540 eV", "whole_molecule": {"held_by": "no bond or hydrogen bond, going by distances", "shortest_distances_Å": {"its C to the face's H": 2.1}, "bader_charge_of_the_bound_molecule_e": 0.06, "binding_energy_eV": {"r²SCAN+rVV10": -1.2, "rev-vdW-DF2": -1.09, "optB88-vdW": -1.44, "HSE06-D3(BJ)": -1.35, "ωB97M-V": -1.3, "spread": "0.35 eV (29%)"}, "vibrations": "calculated", "desorption": {"log10_prefactor_per_second_at_250_C": 18.1, "log10_rate_constant_per_second": {"r²SCAN+rVV10": [5.3, 7.8, 9.4], "rev-vdW-DF2": [6.6, 8.9, 10.3], "optB88-vdW": [2.4, 5.5, 7.5], "HSE06-D3(BJ)": [3.4, 6.3, 8.2], "ωB97M-V": [4.1, 6.8, 8.6], "spread": [4.2, 3.4, 2.8]}}}, "fastest_reaction_by_r²SCAN+rVV10_at_250_C": {"equation": "O–H* + HfCp₂Me₂ → O–Hf(C₅H₅)₂Me* + CH₄", "doubts": ["Some of these results are doubtful; see the notes after them."], "sort": "exchange of its Me with the face's O–H", "lengths_at_its_top_Å": {"O–H, parting": 1.31, "Hf–C, parting": 2.43, "H–C, forming": 1.32, "Hf–O, forming": 3.58}, "barrier_eV": {"r²SCAN+rVV10": 0.46, "rev-vdW-DF2": 0.36, "optB88-vdW": 0.38, "HSE06-D3(BJ)": 0.51, "ωB97M-V": 0.64, "spread": "0.28 eV (61%)"}, "top_eV": {"r²SCAN+rVV10": -0.74, "rev-vdW-DF2": -0.72, "optB88-vdW": -1.05, "HSE06-D3(BJ)": -0.84, "ωB97M-V": -0.66, "spread": "0.39 eV (53%)"}, "reaction_energy_with_the_by_product_in_the_gas_eV": {"r²SCAN+rVV10": -2.51, "rev-vdW-DF2": -2.42, "optB88-vdW": -2.74, "HSE06-D3(BJ)": -2.58, "ωB97M-V": -2.59, "spread": "0.32 eV (13%)"}, "desorption_barrier_of_the_by_product_eV": {"r²SCAN+rVV10": 0.16, "rev-vdW-DF2": 0.15, "optB88-vdW": 0.22, "HSE06-D3(BJ)": 0.18, "ωB97M-V": 0.18, "spread": "0.07 eV (44%)"}, "vibrations": "calculated", "log10_prefactor_per_second_at_250_C": 12.4, "notes_on_the_results": {"doubts": ["Another proposed path, which might be lower, came to nothing in DFT."]}}, "log10_rate_of_the_fastest_reaction_per_site_per_second": {"r²SCAN+rVV10": [4.1, 4.1, 3.7], "rev-vdW-DF2": [4.1, 4.0, 3.7], "optB88-vdW": [4.1, 4.1, 4.1], "HSE06-D3(BJ)": [4.1, 4.1, 4.0], "ωB97M-V": [4.1, 3.9, 3.3], "spread": [0.0, 0.2, 0.8]}, "other_reactions": [{"equation": "O–H* + HfCp₂Me₂ → O–Hf(C₅H₅)Me₂* + CpH", "doubts": ["Some of these results are doubtful; see the notes after them."], "r²SCAN+rVV10": {"reaction_energy_with_the_by_product_in_the_gas_eV": -0.49}, "notes_on_the_results": {"doubts": ["Its saddle is very loose, or another motion's."]}}]}}, "inhibitor_on_the_clean_surfaces": {"Cu(111)": {"cell": "0.88 nm², 64 atoms before the gas, 4×4 k-points and 540 eV", "whole_molecule": {"held_by": "1 bond between its O and the face's Cu", "shortest_distances_Å": {"its O to the face's Cu": 2.19}, "bader_charge_of_the_bound_molecule_e": 0.0, "binding_energy_eV": {"r²SCAN+rVV10": -0.65, "rev-vdW-DF2": -0.46, "optB88-vdW": -0.53, "spread": "0.19 eV (29%)"}, "vibrations": "calculated", "desorption": {"log10_prefactor_per_second_at_250_C": 15.9, "log10_rate_constant_per_second": {"r²SCAN+rVV10": [9.3, 10.6, 11.4], "rev-vdW-DF2": [11.5, 12.3, 12.9], "optB88-vdW": [10.6, 11.7, 12.3], "spread": [2.2, 1.7, 1.5]}}}, "fastest_reaction_by_r²SCAN+rVV10_at_250_C": {"equation": "EtOH → OEt* + H*, by O–H scission", "doubts": ["Some of these results are doubtful; see the notes after them."], "sort": "scission of its O–H bond", "lengths_at_its_top_Å": {"O–H, parting": 1.39}, "bader_charge_of_the_gas's_atoms_at_its_end_e": -0.89, "barrier_eV": {"r²SCAN+rVV10": 1.13, "rev-vdW-DF2": 1.17, "optB88-vdW": 1.22, "spread": "0.09 eV (8%)"}, "vibrations": "calculated", "log10_prefactor_per_second_at_250_C": 12.9, "notes_on_the_results": {"doubts": ["By r²SCAN+rVV10 at 250 °C its H could return within a second, so its rate holds only if that H is carried off.", "Its reaction energy is that of a lower form of the product, to which no way was calculated."]}}, "log10_rate_of_the_fastest_reaction_per_site_per_second": {"r²SCAN+rVV10": [-2.1, -1.3, -0.7], "rev-vdW-DF2": [-4.8, -3.4, -2.5], "optB88-vdW": [-4.6, -3.3, -2.4], "spread": [2.7, 2.1, 1.8]}, "other_reactions": [{"equation": "EtOH → C₂H₅O* + H*, by C–H scission", "doubts": ["Some of these results are doubtful; see the notes after them."], "notes_on_the_results": {"doubts": ["Its reaction energy is that of a lower form of the product, to which no way was calculated."]}}]}, "SiO₂": {"cell": "1.45 nm², 101 atoms before the gas, 1×1 k-points and 540 eV", "whole_molecule": {"held_by": "1 hydrogen bond between its O and the face's H and 1 hydrogen bond between its H and the face's O", "shortest_distances_Å": {"its O to the face's H": 1.59, "its H to the face's O": 1.91}, "bader_charge_of_the_bound_molecule_e": 0.04, "binding_energy_eV": {"r²SCAN+rVV10": -1.0, "rev-vdW-DF2": -0.98, "optB88-vdW": -1.11, "HSE06-D3(BJ)": -1.01, "ωB97M-V": -0.96, "spread": "0.15 eV (15%)"}, "vibrations": "calculated", "desorption": {"log10_prefactor_per_second_at_250_C": 17.0, "log10_rate_constant_per_second": {"r²SCAN+rVV10": [6.3, 8.3, 9.7], "rev-vdW-DF2": [6.5, 8.5, 9.9], "optB88-vdW": [5.0, 7.3, 8.8], "HSE06-D3(BJ)": [6.1, 8.2, 9.6], "ωB97M-V": [6.7, 8.7, 10.0], "spread": [1.7, 1.4, 1.2]}}}, "fastest_reaction_by_r²SCAN+rVV10_at_250_C": {"equation": "OH* + EtOH → OEt* + H₂O", "doubts": ["Some of these results are doubtful; see the notes after them."], "sort": "condensation of its O–H with the face's O–H group", "lengths_at_its_top_Å": {"O–H, parting": 1.16, "Si–O, forming": 1.79, "H–O, forming": 1.18}, "barrier_eV": {"r²SCAN+rVV10": 1.32, "rev-vdW-DF2": 1.33, "optB88-vdW": 1.42, "HSE06-D3(BJ)": 1.5, "ωB97M-V": 1.47, "spread": "0.18 eV (14%)"}, "reaction_energy_with_the_by_product_in_the_gas_eV": {"r²SCAN+rVV10": -0.16, "rev-vdW-DF2": -0.16, "optB88-vdW": -0.21, "HSE06-D3(BJ)": -0.16, "ωB97M-V": -0.19, "spread": "0.05 eV (31%)"}, "desorption_barrier_of_the_by_product_eV": "The products lie under 0.1 eV higher apart than where the path ended, which may be a strained state.", "vibrations": "calculated", "log10_prefactor_per_second_at_250_C": 11.5, "notes_on_the_results": {"doubts": ["A stretch of its way has no located saddle, and a higher one may lie there.", "One of its bonds parts where no saddle was located, so its saddle is that of another stage."]}}, "log10_rate_of_the_fastest_reaction_per_site_per_second": {"r²SCAN+rVV10": [-3.2, -2.5, -2.2], "rev-vdW-DF2": [-3.6, -2.9, -2.5], "optB88-vdW": [-3.5, -2.5, -2.1], "HSE06-D3(BJ)": [-4.0, -4.3, -3.6], "ωB97M-V": [-4.3, -4.2, -3.7], "spread": [1.1, 1.8, 1.6]}, "other_reactions": [{"equation": "EtOH → OEt* + H*, by O–H scission, opening one of the face's Si–O bonds", "notes_on_the_results": {"doubts": ["At 250 °C its product mostly falls back.", "A path with a saddle 0.37 eV lower was passed over, for its poorer product or its other stages."]}}]}}, "inhibitor_layers": {"Cu(111)": {"form": "a layer of C₂H₅O from EtOH, held by O–Cu bonds (EtOH → C₂H₅O* + ½ H₂)", "molecules_in_the_cell": 7, "molecules_per_nm2": 4.7, "height_Å": 4.3, "bonds_to_the_face": {"O–Cu": {"for_each_molecule": 3.0, "mean_Å": 2.03}}, "share_of_the_face_hidden_from_above": 0.85, "widest_opening_from_above_Å": 1.5, "widest_opening_with_one_missing_Å": 2.9, "energy_of_adding_the_first_eV": {"r²SCAN+rVV10": -0.61, "rev-vdW-DF2": -0.32, "optB88-vdW": -0.41, "spread": "0.29 eV (48%)"}, "loss_by_heat": {"equation": "C₂H₅O* → C₂H₄O + H*", "top_eV": {"r²SCAN+rVV10": 1.1, "rev-vdW-DF2": 1.02, "optB88-vdW": 1.06, "spread": "0.08 eV (7%)"}, "reaction_energy_with_the_by_product_in_the_gas_eV": {"r²SCAN+rVV10": 1.18, "rev-vdW-DF2": 0.93, "optB88-vdW": 1.08, "spread": "0.25 eV (21%)"}, "vibrations": "calculated", "log10_rate_per_molecule_per_second": {"r²SCAN+rVV10": [2.8, 4.9, 6.3], "rev-vdW-DF2": [3.7, 5.6, 6.9], "optB88-vdW": [3.3, 5.3, 6.6], "spread": [0.9, 0.7, 0.6]}}, "loss_by_H₂O": {"equation": "C₂H₅O* + H₂O → EtOH + OH*", "doubts": ["Some of these results are doubtful; see the notes after them."], "top_eV": {"r²SCAN+rVV10": -0.16, "rev-vdW-DF2": -0.13, "optB88-vdW": -0.18, "spread": "0.05 eV (31%)"}, "reaction_energy_with_the_by_product_in_the_gas_eV": {"r²SCAN+rVV10": 0.48, "rev-vdW-DF2": 0.4, "optB88-vdW": 0.47, "spread": "0.08 eV (17%)"}, "vibrations": "calculated", "log10_rate_per_molecule_per_second": {"r²SCAN+rVV10": [1.3, 2.4, 2.9], "rev-vdW-DF2": [2.3, 3.0, 3.1], "optB88-vdW": [1.5, 2.5, 3.1], "spread": [1.0, 0.6, 0.2]}, "notes_on_the_results": {"doubts": ["This is of H₂O's binding. The face has rearranged under the bound molecule, in that 2 of its Cu–O bonds parted. The binding includes that, and no barrier to it was searched for."]}}}, "SiO₂": {"form": "a layer of C₂H₅O from EtOH, held by O–Si bonds, in place of some of the face's OH (EtOH + OH* → C₂H₅O* + H₂O)", "molecules_in_the_cell": 5, "molecules_per_nm2": 3.4, "height_Å": 2.1, "bonds_to_the_face": {"O–Si": {"for_each_molecule": 1.0, "mean_Å": 1.61}}, "hydrogen_bonds": {"the face's O–H to its O": {"for_each_molecule": 0.2, "mean_Å": 2.04}}, "share_of_the_face_hidden_from_above": 0.62, "widest_opening_from_above_Å": 4.2, "widest_opening_with_one_missing_Å": 4.8, "face's_protons_left_in_the_cell": {"O–H": 1}, "energy_of_adding_the_first_eV": {"r²SCAN+rVV10": -0.2, "rev-vdW-DF2": -0.21, "optB88-vdW": -0.29, "HSE06-D3(BJ)": -0.23, "ωB97M-V": -0.24, "spread": "0.09 eV (45%)"}, "loss_by_heat": {"equation": "C₂H₅O* + H* → EtOH", "doubts": ["Some of these results are doubtful; see the notes after them."], "top_eV": {"rev-vdW-DF2": 1.51, "optB88-vdW": 1.58, "HSE06-D3(BJ)": 1.62, "ωB97M-V": 1.69}, "reaction_energy_with_the_by_product_in_the_gas_eV": {"r²SCAN+rVV10": 2.22, "rev-vdW-DF2": 2.04, "optB88-vdW": 2.22, "HSE06-D3(BJ)": 2.13, "ωB97M-V": 2.23, "spread": "0.19 eV (9%)"}, "vibrations": "calculated", "log10_rate_per_molecule_per_second": {"r²SCAN+rVV10": [-8.2, -3.4, -0.4], "rev-vdW-DF2": [-6.0, -1.8, 0.8], "optB88-vdW": [-8.2, -3.4, -0.2], "HSE06-D3(BJ)": [-7.1, -2.7, 0.0], "ωB97M-V": [-8.3, -3.6, -0.7], "spread": [2.3, 1.8, 1.5]}, "notes_on_the_results": {"doubts": ["Another proposed path, which might be lower, came to nothing in DFT.", "The step C₂H₅O* + H* → EtOH uses up a cell's 1 remaining acidic H, so by itself it can take at most 1 of its 5 molecules, and only thins the layer."]}}, "loss_by_H₂O": {"equation": "C₂H₅O* + H₂O → EtOH + OH*", "doubts": ["Some of these results are doubtful; see the notes after them."], "top_eV": {"r²SCAN+rVV10": 0.95, "rev-vdW-DF2": 0.96, "optB88-vdW": 0.94, "HSE06-D3(BJ)": 1.08, "ωB97M-V": 1.06, "spread": "0.14 eV (15%)"}, "reaction_energy_with_the_by_product_in_the_gas_eV": {"r²SCAN+rVV10": 0.12, "rev-vdW-DF2": 0.15, "optB88-vdW": 0.23, "HSE06-D3(BJ)": 0.16, "ωB97M-V": 0.18, "spread": "0.11 eV (92%)"}, "vibrations": "calculated", "log10_rate_per_molecule_per_second": {"r²SCAN+rVV10": [-9.5, -7.3, -5.9], "rev-vdW-DF2": [-9.6, -7.4, -5.9], "optB88-vdW": [-9.4, -7.3, -5.8], "HSE06-D3(BJ)": [-11.0, -8.6, -6.9], "ωB97M-V": [-10.9, -8.4, -6.8], "spread": [1.6, 1.3, 1.1]}, "notes_on_the_results": {"doubts": ["Another proposed path, which might be lower, came to nothing in DFT."]}}, "notes_on_the_results": {"doubts": ["By r²SCAN+rVV10 this form wouldn't be taken up in 100 s at 100 Pa and then stay for a second, between 100 and 300 °C, so the layer may not form."]}}}, "precursor_on_a_full_layer": {"Cu(111)": {"note": "These take the layer as given, though r²SCAN+rVV10 doesn't show it to stay at 150 or 250 or 350 °C.", "cell": "1.48 nm², with 164 atoms in the slab and its layer, 2×2 k-points and a cutoff of 540 eV", "not_searched": ["The clean face's reaction HfCp₂Me₂ → C₁₂H₁₅Hf* + H*, by C–H scission wasn't searched here.", "The clean face's reaction HfCp₂Me₂ → Hf(C₅H₅)Me₂* + C₅H₅* wasn't searched here.", "The products of a reaction in which its Hf–C bond parts didn't keep their bonds as DFT relaxed them.", "The products of scission of its Hf–Me bond didn't keep their bonds as DFT relaxed them."], "whole_molecule": {"held_by": "no bond or hydrogen bond, going by distances", "shortest_distances_Å": {"its H to an inhibitor's H": 2.12}, "height_of_its_Hf_above_the_undisturbed_layer's_highest_heavy_atom_Å": 3.8, "bader_charge_of_the_bound_molecule_e": -0.01, "binding_energy_eV": {"r²SCAN+rVV10": -0.58, "rev-vdW-DF2": -0.49, "optB88-vdW": -0.73, "spread": "0.24 eV (41%)"}, "vibrations": "estimated", "desorption": {"log10_rate_constant_per_second": {"r²SCAN+rVV10": [12.2, "at once", "at once"], "rev-vdW-DF2": ["at once", "at once", "at once"], "optB88-vdW": [10.4, 11.9, 12.8]}}}, "log10_rate_of_the_fastest_reaction_per_site_per_second": {"r²SCAN+rVV10": [-8.9, -7.8, -7.0], "rev-vdW-DF2": [-11.2, -9.6, -8.6], "optB88-vdW": [-7.1, -6.4, -5.8], "spread": [4.1, 3.2, 2.8]}}, "SiO₂": "It wasn't calculated, since this layer isn't shown to stay at any of these temperatures, by any of the methods."}, "precursor_on_a_layer_with_one_molecule_missing": {"Cu(111)": {"note": "These take the layer as given, though r²SCAN+rVV10 doesn't show it to stay at 150 or 250 or 350 °C.", "cell": "1.48 nm², with 156 atoms in the slab and its layer, 2×2 k-points and a cutoff of 540 eV", "doubts": ["Some of these results are doubtful; see the notes after them."], "not_searched": ["The clean face's reaction HfCp₂Me₂ → C₁₂H₁₅Hf* + H*, by C–H scission wasn't searched here.", "The clean face's reaction HfCp₂Me₂ → Hf(C₅H₅)Me₂* + C₅H₅* wasn't searched here.", "The products of scission of its Hf–Me bond didn't keep their bonds as DFT relaxed them."], "whole_molecule": {"held_by": "no bond or hydrogen bond, going by distances", "shortest_distances_Å": {"its C to the face's Cu": 2.95}, "height_of_its_Hf_above_the_undisturbed_layer's_highest_heavy_atom_Å": 1.9, "bader_charge_of_the_bound_molecule_e": -0.02, "binding_energy_eV": {"r²SCAN+rVV10": -0.72, "rev-vdW-DF2": -0.54, "optB88-vdW": -0.86, "spread": "0.32 eV (44%)"}, "vibrations": "estimated", "desorption": {"log10_prefactor_per_second_at_250_C": 17.8, "log10_rate_constant_per_second": {"r²SCAN+rVV10": [10.5, 11.9, 12.8], "rev-vdW-DF2": [12.6, "at once", "at once"], "optB88-vdW": [8.9, 10.6, 11.7], "spread": [3.7, null, null]}}}, "fastest_reaction_by_r²SCAN+rVV10_at_250_C": {"equation": "[C₂H₅O]* + HfCp₂Me₂ → Me* + [C₂H₅O]Hf(C₅H₅)₂Me, where the inhibitor's group is in square brackets", "doubts": ["Some of these results are doubtful; see the notes after them."], "sort": "an attack at the O that anchors the inhibitor, with a ligand going to the face's Cu", "lengths_at_its_top_Å": {"Hf–C, parting": 2.34, "Hf–O, forming": 2.68}, "barrier_eV": {"r²SCAN+rVV10": 0.89, "rev-vdW-DF2": 0.89, "optB88-vdW": 0.89, "spread": "0.00 eV (0%)"}, "top_eV": {"r²SCAN+rVV10": 0.17, "rev-vdW-DF2": 0.34, "optB88-vdW": 0.03, "spread": "0.31 eV (182%)"}, "reaction_energy_with_the_by_product_in_the_gas_eV": {"r²SCAN+rVV10": -0.66, "rev-vdW-DF2": -0.73, "optB88-vdW": -0.64, "spread": "0.09 eV (14%)"}, "desorption_barrier_of_the_by_product_eV": {"r²SCAN+rVV10": 0.71, "rev-vdW-DF2": 0.55, "optB88-vdW": 0.91, "spread": "0.36 eV (51%)"}, "vibrations": "estimated", "log10_prefactor_per_second_at_250_C": 10.9, "notes_on_the_results": {"doubts": ["Its saddle wasn't followed down to the reactants and the products."]}}, "log10_rate_of_the_fastest_reaction_per_site_per_second": {"r²SCAN+rVV10": [-5.6, -5.2, -4.8], "rev-vdW-DF2": [-7.7, -6.8, -6.2], "optB88-vdW": [-3.9, -3.8, -3.6], "spread": [3.8, 3.0, 2.6]}, "notes_on_the_results": {"doubts": ["The search moved inhibitors by up to 2.5 Å across the face, and the energies include that. No barrier to those moves was calculated, so the layer may block more than this shows."]}}, "SiO₂": "It wasn't calculated, since this layer isn't shown to stay at any of these temperatures, by any of the methods."}, "comparison": {"about": "These are calculated steps on ideal slabs, and no forecast of whether or where a film grows, even where the methods agree. A rule that we built on such steps called 22 of 50 published cases of selective deposition rightly (44%), where always saying “no selectivity” gets 25. What follows comes from the same states as the rates above. The precursor's uptake is how often an empty site gains it for at least a second. Where the bound molecule stays that long, every collision is assumed to count, less any that a calculated saddle before that state turns back. Otherwise it's the collisions times the chance of its likeliest reaction that leaves its central atom there. It has a range where a product can fall back or carry that atom off, or where the whole molecule, if it ignored its neighbours, would fill most sites but leaves within a second, as the further step that uses that state up takes a second or no time. Where r²SCAN+rVV10 has a by-product leave within that second, its calculated exit is the further step, and gives no range. By our own criterion the inhibitor stays where a lone molecule takes the layer's form within 100 s at 100 Pa, and then can't return to the gas within a second. A form that loses an H to a metal, or an acidic one to a bare metallic nitride's N or a metal's adsorbed O (whose hop to the metal is assumed), stays instead unless it's over 0.2 eV uphill in free energy, with that H adsorbed or gone as H₂ at 0.1 Pa, and always where we lack the H's energy. The layer is then taken to be complete, unless heat removes one of its molecules, or takes one over the top of a scission on a metal (other than a β hydrogen's), within a second, which may only thin it, and the precursor then has no rate. Nor has it where a form that wouldn't last crosses such a top, or loses one of two fragments other than H, sooner than it returns to the gas. Otherwise, where no form stays the surface is taken to be clean, though a few molecules may still break there, and where only another form does, whose layer wasn't calculated, the precursor has no rate. A layer is full by our own cut-off on what a further molecule gains, and a missing molecule's site is as it was before the inhibitor came. Further bonds, cross-links and reactions of a molecule's leftover ligands are left out, and only a few sorts of loss were searched. A form that has given off a by-product is assumed not to return, though on a hydroxylated oxide it might, by taking a neighbouring OH's proton.", "the_inhibitor's_fate": {"Cu(111)": {"r²SCAN+rVV10": ["reacts too slowly to stay", "thins or decomposes", "thins or decomposes"], "rev-vdW-DF2": ["reacts too slowly to stay", "doesn't stay", "doesn't stay"], "optB88-vdW": ["reacts too slowly to stay", "reacts too slowly to stay", "doesn't stay"]}, "SiO₂": {"r²SCAN+rVV10": ["reacts too slowly to stay", "reacts too slowly to stay", "reacts too slowly to stay"], "rev-vdW-DF2": ["reacts too slowly to stay", "reacts too slowly to stay", "reacts too slowly to stay"], "optB88-vdW": ["reacts too slowly to stay", "reacts too slowly to stay", "reacts too slowly to stay"], "HSE06-D3(BJ)": ["reacts too slowly to stay", "reacts too slowly to stay", "reacts too slowly to stay"], "ωB97M-V": ["reacts too slowly to stay", "reacts too slowly to stay", "reacts too slowly to stay"]}}, "log10_of_the_precursor's_uptake_on_Cu(111)_over_that_on_SiO₂": {"without the inhibitor": {"r²SCAN+rVV10": ["-6.3 to -2.3", "-5.9 to -3.0", "-5.4 to -3.1"], "rev-vdW-DF2": ["-10.5 to -6.8", "-9.3 to -6.6", "-8.2 to -6.1"], "optB88-vdW": ["-9.4 to -5.5", "-8.5 to -5.6", "-7.8 to -5.6"], "spread": [4.5, 3.6, 3.0]}}, "at_250_C": {"the inhibitor": "By r²SCAN+rVV10, on Cu(111) the inhibitor thins or decomposes, and on SiO₂ it reacts too slowly to stay. On Cu(111) the layer's form lasts only if the H that it loses is carried off. On Cu(111) heat removes a better-held molecule of the layer in about 10^-5 s (C₂H₅O* → C₂H₄O + H*, +1.2 eV). What that leaves can differ from the calculated gap. On Cu(111) H₂O removes a better-held molecule of the layer in about 10^-2 s (C₂H₅O* + H₂O → EtOH + OH*, +0.5 eV). What that leaves can differ from the calculated gap. On SiO₂ the inhibitor would react in about 10^2.5 s, so a longer dose or a slightly lower barrier would leave some of it. By rev-vdW-DF2, on Cu(111) it doesn't stay. By optB88-vdW, on Cu(111) it reacts too slowly to stay.", "without the inhibitor": "By r²SCAN+rVV10, on Cu(111) the precursor is taken up by reacting (HfCp₂Me₂ → C₁₂H₁₅Hf* + H*, by C–H scission), at about 10^-2 s⁻¹, or at very roughly 10^1 s⁻¹ if the product of another path (HfCp₂Me₂ → Hf(C₅H₅)₂Me* + Me*), which can fall back, is used up at once. On Cu(111) that holds only if the H that it loses doesn't return, which is unlikely unless it reacts further, as the step is uphill in free energy even with that H gone as H₂. On SiO₂ the precursor is taken up by reacting (O–H* + HfCp₂Me₂ → O–Hf(C₅H₅)₂Me* + CH₄), at about 10^4 s⁻¹. Its calculated uptake is at least tenfold faster on SiO₂ by all 3 methods."}}, "run_times": {"about": "Measured hours of all the calculations that this pair draws on, most of which other records share. A card is a GPU.", "programs": ["dft", "dft", "PET-MAD-S 1.6.0", "dft-python", "simple-dftd3 1.7"], "r²SCAN+rVV10": {"core_hours": 2295.08, "card_hours": 0.28}, "rev-vdW-DF2": {"core_hours": 235.42}, "optB88-vdW": {"core_hours": 237.6}, "HSE06-D3(BJ)": {"core_hours": 0.48, "card_hours": 0.17}, "ωB97M-V": {"core_hours": 1.42, "card_hours": 0.35}, "searches, and other runs": {"core_hours": 1047.01, "card_hours": 0.29}}}